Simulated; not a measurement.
{"step": "HMe-amd* → Me-amd* + H*", "abbreviations": {"HMe-amd": "N,N'-dimethylacetamidine, C4H10N2", "Me-amd": "N,N'-dimethylacetamidinate, C4H9N2"}, "face": "Al₃Sc(111)", "about": "Part of a network of reactions for the thermal atomic layer deposition of Al3Sc on itself. The slab was cut from the crystal at rev-vdW-DF2's lattice (a = 4.094 Å), and is 7.3 Å thick, with its lowest 50% of atoms held and Al and Sc outermost. In rev-vdW-DF2 it had the lowest surface energy of 9 endings of 5 low-index faces that aren't polar, each in its smallest cell, at chemical potentials midway between those of the film's equilibria with its two neighbouring solids. In rev-vdW-DF2's tests of this slab with Cl, CO and an adatom, a finer k-mesh than the energies' moved an energy of adsorption by up to 0.03 eV (2.3%), a wider cell (where the site was the same) by 0.04 eV (2.8%), and more held layers by 0.11 eV (7.6%), where the percentages are of those energies' mean size.", "method": "Plane-wave PAW DFT in our DFT code. rev-vdW-DF2 made the structures and vibrations, from starts that learned potentials proposed, and r²SCAN+rVV10, optB88-vdW and RPBE are single points on those structures. optB88-vdW is close kin to rev-vdW-DF2, so their agreement shows little, and RPBE has no dispersion, so it binds large fragments too weakly. A star marks what is adsorbed. Each fragment is alone in its cell on a clean face, where a film that grows is crowded and rough. Energies are electronic, with no zero-point energy unless they say so. The slab is Al48Sc16, with its lowest 32 atoms held, in a cell of 1.16 nm² by 25 Å, with a dipole correction. Its k-mesh is 2×2 shifted for structures and 3×3 shifted for energies, which are extrapolated from a Gaussian smearing of 0.2 eV. Each energy had a search for lower electronic states. rev-vdW-DF2's also tested for a magnet, and the other methods have spin only where it found one. Wavenumbers are with the slab held still, so by the reduced mass the stretch of a bond to one of its atoms is too low, by up to about half where that atom is much the lighter. Reactants and products are each at their lowest found, and apart, from runs that aren't among those timed here. Free molecules and solids were relaxed in rev-vdW-DF2 too, in cells and meshes of their own, and each method has one cutoff for them and the slab. Atoms count as bonded within 1.22 times the sum of their covalent radii plus 0.1 Å, and hollows of different stacking aren't told apart.", "search": "The learned potential PET-MAD began 18 scans and 40 guesses with the bonds half made, and refined the lowest, which it also tried at 24 other places. Another learned potential climbed from 32 copies of the lowest tops. DFT tried 3 of the lowest paths, and a lower one may exist. Moves between sites and conformers are taken to be faster than the step. One calculator jumped between all these structures, which is the likely cause of any warning on its trajectory's energy.", "known_errors": ["Against 15 barriers of small molecules on Ru, Rh, Ir and NiAl, derived from measurements (three are those of functionals that match molecular beams, one of them RPBE), the mean absolute error was 0.41 eV (46% of the mean size) in rev-vdW-DF2, 0.50 (55%) in r²SCAN+rVV10, 0.35 (39%) in optB88-vdW and 0.16 (18%) in RPBE. On average rev-vdW-DF2 put the 7 from the gas 0.56 eV (77%) too low, the 5 splittings on the surface 0.29 eV (31%) too low and the 3 recombinations 0.28 eV (22%) too high. In rev-vdW-DF2, 29 differences between them of over 0.2 eV (0.87 on average) were 58% off, and 86% had the right sign. So rev-vdW-DF2 missed our pass mark (0.2 eV and 25%, with differences under 50% off and 85% right in sign). RPBE met it. Trends between faces are barely tested. No measured case had a halogen, a precursor or a large ligand, or was on Mo or a silicide.", "A random 162 steps were searched again on PET-MAD alone, about three times as hard and from another seed. In rev-vdW-DF2 its top was over 0.1 eV lower (about 14% of a typical barrier) in 24, and that much higher in 11. Only 10 of the lower ones were converged saddles that lead to the products, and those were at most 0.5 eV lower.", "As a test of the program alone, VASP made r²SCAN+rVV10 single points on the same structures for 1099 steps of smaller fragments without spin. Its barriers differed from our DFT code's by a mean 0.004 eV (0.6% of their mean size), and by at most 0.03."], "outcome": "The top is a saddle that was converged on DFT's forces, with a negative curvature along its mode. DFT relaxations from its two sides gave the structures before and after it. Those could stop at 0.05 eV/Å, so either may be a shelf and no true minimum.", "top_above_the_reactants_eV": {"rev-vdW-DF2": 0.75, "r²SCAN+rVV10": 0.81, "optB88-vdW": 0.77, "RPBE": 0.44, "range": "0.37 eV, 53% of their mean size (0.06 eV without RPBE)"}, "top_above_the_free_molecule_eV": {"rev-vdW-DF2": -0.99, "r²SCAN+rVV10": -1.03, "optB88-vdW": -1.04, "RPBE": 0.21, "range": "1.25 eV, 153% of their mean size (0.05 eV without RPBE)", "signs": "differ, but only by RPBE's"}, "reaction_energy_eV": {"rev-vdW-DF2": -0.54, "r²SCAN+rVV10": -0.57, "optB88-vdW": -0.6, "RPBE": -0.36, "range": "0.24 eV, 46% of their mean size (0.06 eV without RPBE)", "signs": "agree"}, "rates": {"about": "By transition-state theory, at kT/h over the highest in free energy of the top and the two sides, with no tunnelling, diffusion or count of equivalent paths. Where two fragments meet, a constant is per site, and is to be multiplied by both coverages. The adsorbate's atoms vibrate harmonically on a rigid slab, with imaginary modes and those under 50 cm⁻¹ raised to that, which understates the entropy of what is loosely bound.", "°C": [200, 300, 400], "forward": {"rev-vdW-DF2_zero_point_change_to_the_top_eV": -0.16, "rev-vdW-DF2_prefactor_over_the_top_at_300_°C_per_s": "7.9e+13", "log10_rate_constant_per_s": {"rev-vdW-DF2": [7.6, 8.7, 9.6], "r²SCAN+rVV10": [6.9, 8.2, 9.1], "optB88-vdW": [7.4, 8.6, 9.5], "RPBE": [10.8, 11.5, 11.9], "range": [3.9, 3.3, 2.8], "range_without_RPBE": [0.7, 0.5, 0.5]}}, "backward": {"rev-vdW-DF2_zero_point_change_to_the_top_eV": 0.03, "rev-vdW-DF2_prefactor_over_the_top_at_300_°C_per_s": "6.0e+13", "log10_rate_constant_per_s": {"rev-vdW-DF2": [-0.3, 2.2, 4.0], "r²SCAN+rVV10": [-1.3, 1.4, 3.3], "optB88-vdW": [-1.1, 1.5, 3.4], "RPBE": [4.9, 6.5, 7.6], "range": [6.2, 5.1, 4.3], "range_without_RPBE": [1.0, 0.8, 0.7]}}, "from_the_gas": {"about": "Of an ideal gas that is trapped at every collision, and then either leaves or takes this step, on 15 sites a nm².", "collisions_per_site_and_s_at_10_Pa": [8700.0, 7900.0, 7300.0], "log10_chance_per_collision": {"rev-vdW-DF2": [0.0, 0.0, 0.0], "r²SCAN+rVV10": [0.0, 0.0, 0.0], "optB88-vdW": [0.0, 0.0, 0.0], "RPBE": [-6.8, -6.5, -6.3], "range": [6.8, 6.5, 6.3], "range_without_RPBE": [0.0, 0.0, 0.0]}}}, "in_rev-vdW-DF2": {"apart": {"HMe-amd*": "N to 1 Al and 1 Sc; C to 1 Al and 1 Sc; N to 1 Sc", "Me-amd*": "N to 1 Al and 1 Sc (×2); C to 1 Al and 1 Sc", "H*": "H to 2 Al and 1 Sc"}, "along_the_path": {"before": {"eV_against_the_top_on_the_structures_mesh": -0.22, "parting_N11–H12_Å": 1.05, "bonded": "N to 1 Al; N to 1 Sc"}, "top": {"eV_against_the_top_on_the_structures_mesh": 0.0, "parting_N11–H12_Å": 1.35, "bonded": "N to 1 Al; N to 1 Sc; H to 1 Sc"}, "after": {"eV_against_the_top_on_the_structures_mesh": -1.0, "parting_N11–H12_Å": 2.7, "bonded": "N to 1 Al; N to 1 Sc; H to 2 Al and 1 Sc"}}, "at_the_top": {"bonds_to_the_slab_Å": {"N5–Al(s)": [1.98], "N11–Sc(s)": [2.36], "H12–Sc(s)": [2.07]}, "own_bonds_Å": {"C1–N5": 1.46, "N5–C6": 1.33, "C6–C7": 1.51, "C6–N11": 1.35, "N11–H12": 1.35, "N11–C13": 1.47}, "bader_charge_e": -0.87, "bader_charges_e": {"C1": 0.32, "N5": -1.35, "C6": 1.01, "C7": 0.02, "N11": -1.12, "C13": 0.31}, "work_function_eV": {"clean": 4.43, "with_it": 3.26}, "d_band_centre_of_the_bonded_atoms_when_clean_eV": 1.95, "largest_move_of_a_slab_atom_Å": 0.23, "wavenumbers_cm-1": "1157i 45 69 86 117 141 165 188 206 223 230 324 348 422 515 566 594 794 860 951 999 1028 1078 1093 1099 1130 1134 1235 1346 1365 1370 1410 1411 1424 1431 1435 1446 1461 1514 2891 2911 2942 2943 2979 2984 2985 3025 3060", "structure_Å": "C1 0.00 0.00 2.93; H2 -0.48 0.25 3.89; H3 0.01 0.93 2.34; H4 1.05 -0.29 3.11; N5 -0.73 -1.02 2.18; C6 -1.33 -1.99 2.86; C7 -1.09 -2.17 4.34; H8 -0.08 -1.84 4.61; H9 -1.19 -3.23 4.63; H10 -1.81 -1.59 4.94; N11 -2.18 -2.82 2.21; H12 -2.96 -2.08 1.40; C13 -2.98 -3.76 3.00; H14 -2.41 -4.67 3.24; H15 -3.37 -3.31 3.93; H16 -3.84 -4.07 2.39; Al(s) -0.76 -0.79 0.21; Sc(s) -2.27 -3.33 -0.09"}}, "notes": ["No barrier was sought between the gas and its adsorbed state."], "run_times": ["a search for a fragment's poses with the learned potential PET-MAD (80 atoms): 712 s on 16 vCPUs (AMD EPYC).", "a search for a step's saddles with the learned potential PET-MAD (80 atoms): 971 s on 16 vCPUs (AMD EPYC).", "rev-vdW-DF2 search for a saddle and its ends in our DFT code, with the learned potential PET-MAD choosing the steps, 2 runs (80 atoms): 195 to 586 s each on 16 vCPUs (AMD EPYC).", "rev-vdW-DF2 relaxation of a slab in our DFT code (64 atoms): 17 s on 16 vCPUs (AMD EPYC).", "rev-vdW-DF2 single point on a slab in our DFT code, with a search for lower electronic states, 3 runs (64 to 80 atoms): 14 to 203 s each on 16 vCPUs (AMD EPYC).", "r²SCAN+rVV10 single point on a slab in our DFT code, with a search for lower electronic states, 2 runs (64 to 80 atoms): 59 to 87 s each on 16 vCPUs (AMD EPYC).", "optB88-vdW single point on a slab in our DFT code, with a search for lower electronic states, 2 runs (64 to 80 atoms): 23 to 32 s each on 16 vCPUs (AMD EPYC).", "RPBE single point on a slab in our DFT code, with a search for lower electronic states, 2 runs (64 to 80 atoms): 12 to 33 s each on 16 vCPUs (AMD EPYC).", "searches for saddles and their ends with a learned potential, and not DFT (80 atoms): 21 s on one shared H100.", "rev-vdW-DF2 force constants of an adsorbate by finite differences in our DFT code, 3 runs (80 atoms): 307 to 416 s each on 16 vCPUs (AMD EPYC)."]}